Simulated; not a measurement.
{"material": "A free film of tetragonal (P4₂/nmc) ZrO2 with (001) faces, 4 layers of cations thick, with its lattice free, bare", "series": ["A free film of tetragonal (P4₂/nmc) ZrO2 with (001) faces, 4 layers of cations thick, bare. What changes is the strain.", "A free film of tetragonal (P4₂/nmc) ZrO2 with (001) faces, with its lattice free, bare. What changes is the thickness.", "A free film of a compound in the phase tetragonal (P4₂/nmc) with (001) faces, 4 layers of cations thick, with its lattice free, bare. What changes is the compound.", "A free film of ZrO2 with faces that come from the fluorite cube's {100}, 4 layers of cations thick, with its lattice free, bare. What changes is the phase and its face."], "method": "Plane-wave PAW DFT in VASP 6.6.1, with static nuclei and a 600 eV cutoff, on a neutral periodic film of Zr8O16 with 14 Å of vacuum and a dipole correction. It was cut from the crystal's r²SCAN+rVV10 structure (indexed on a cell of 3.595, 3.595 and 5.204 Å at 90.0°, 90.0° and 90.0°), with a face of 5.084 × 5.084 Å at 90.0°. Energies are on a 2×2 k-mesh that is shifted off Γ. Levels are on a 2×2 one with Γ, which can miss a band's edge, and so are HSE06's energies, as differences from r²SCAN+rVV10's. One-shot HSE06 is HSE06's energy and levels on r²SCAN+rVV10's orbitals, without self-consistency. There is no vibrational energy, substrate or electrode. It began as the film that was found at that lattice with the help of the learned potential PET-MAD, whose search is in its own record, and r²SCAN+rVV10 then relaxed its atoms and its face's cell, with steps from PET-MAD. Areas are those before that, and its bonds are compared with the crystal's with that strain undone. Every atom was free, with no symmetry. The other functionals' values are single points on that structure and on its crystal's. By our own marks, a film keeps its phase if at most a twentieth of its middle layers' bonds break, as few are new, and as vectors they lie within 0.3 Å of the crystal's on average, and keep 40% of the differences between their lengths. A bond that moves by over 1.2 Å counts as broken.", "known_errors": ["r²SCAN+rVV10's bare surface energies, as means over Wulff shapes, against 17 measured on oxides, nearly all by calorimetry on powders: 28% off on average (our mark is 25%), and 7 are too large in size; the changes between them are 79% off (mark 50%), and 37 of 49 go the right way. This missed our marks. The measurements disagree too: monoclinic ZrO2 has 3.45 J/m² by its heat of solution (Radha et al., 2009), and 1.93 by that of adsorbing water (Drazin and Castro, 2015).", "r²SCAN+rVV10's shifts of the outer atoms, against 18 from diffraction on TiO2, Al2O3, MgO and ZnO: 64% off on average (our mark is 40%), and 12 are too large in size; 16 of 18 have the right sign. This missed our marks.", "The crystals' ionisation energies in HSE06, one-shot or self-consistent, against 9 from photoemission on oxides and GaN: 7% off on average (our mark is 10%), and 3 are too large in size; the changes between them are 71% off (mark 50%), and 24 of 27 go the right way. This missed our marks.", "A search with twice the effort, from another seed, found a lower form, by over 0.02 J/m², in 0 of 40 bare films that keep their phase. The largest gain was 0.00 J/m², or 0% of their mean surface energy.", "The records give the forms so found, but a film with no such start may have missed as much.", "In PBEsol, Quantum ESPRESSO's energies for each area differ from VASP's by 1.1% on average, in 82 of our bare films.", "On average over the 319 of our bare ZrO2 films that had both, one-shot HSE06 differs from self-consistent HSE06 by 0.2% in the energy for each area, +0.05 eV (+0.6%) in the ionisation energy and +0.12 eV (+2.4%) in the gap."], "doubts": ["Some of these results are doubtful; see the notes after them."], "thickness_at_the_crystal's_density_nm": 1.04, "energies": {"about": "The film's energy over that of its crystal, for the area of its two faces, so it's their mean.", "excess_energy_J_per_m2": {"r²SCAN+rVV10": 1.196, "r²SCAN": 0.939, "PBEsol": 0.885, "LDA": 1.17, "one-shot HSE06": 0.783, "HSE06": 0.788, "spread_as_percent_of_the_main_value": 35}, "the_compound's_usual_phase": "monoclinic (P2₁/c)", "the_film's_energy_over_that_phase's_crystal_meV_per_cation": {"r²SCAN+rVV10": 543.1, "r²SCAN": 458.3, "PBEsol": 435.6, "LDA": 526.7, "one-shot HSE06": 412.4, "HSE06": 413.3}, "its_own_crystal's_part_of_that_meV_per_cation": {"r²SCAN+rVV10": 60.9, "r²SCAN": 79.8, "PBEsol": 78.7, "LDA": 54.7, "one-shot HSE06": 96.6, "HSE06": 95.3}}, "r²SCAN+rVV10_stress": {"principal_strains_percent": [7.43, -6.72], "energy_gained_by_freeing_the_lattice_meV_per_cation": 174.7}, "levels_eV": {"the_top's_vacuum_over_the_bottom's": {"r²SCAN+rVV10": 0.0, "r²SCAN": 0.0, "PBEsol": 0.0, "LDA": 0.0, "HSE06": 0.0}, "about_the_edges": "Against the vacuum beside each face. The film's own edges are its last filled and first empty levels, wherever in the film they lie. The levels' k-mesh misses the film's lowest empty level, so its electron affinity and gap aren't given.", "the_film's_own_edges": {"r²SCAN+rVV10": {"top": {"ionisation_energy": 8.4}, "bottom": {"ionisation_energy": 8.4}}, "one-shot HSE06": {"top": {"ionisation_energy": 9.18}, "bottom": {"ionisation_energy": 9.18}}, "HSE06": {"top": {"ionisation_energy": 9.17}, "bottom": {"ionisation_energy": 9.17}}}}, "r²SCAN+rVV10_structure": {"about": "Coordinations are Hoppe's effective ones, with their weighted bond lengths. An anion's charge is Bader's, with its hydrogens'. A face's anions are those down to 1.2 Å under its outer layer of cations.", "space_group_within_0.05_A": "Pmn2_1", "its_cut_leaves_two_like_faces": true, "the_crystal": {"coordination": 6.7, "bond_A": 2.156, "bader_charge_e": 2.69, "anions": ["8 O on 4 cations at 2.23 Å, -1.34 e"]}, "layers_of_cations_from_the_top": {"coordination": [5.1, 6.1, 6.1, 5.1], "bond_A": [2.072, 2.123, 2.123, 2.072], "bader_charge_e": [2.62, 2.66, 2.66, 2.62]}, "spacings_between_them_A": [2.47, 2.784, 2.469], "their_changes_from_the_crystal's_percent": [-5.1, 7.0, -5.1], "each_face's_anions_and_any_foreign_ones_inside": {"top": ["2 O on 2 cations at 1.98 Å, -1.24 e", "2 O on 4 cations at 2.22 Å, -1.37 e"], "bottom": ["2 O on 2 cations at 1.98 Å, -1.24 e", "2 O on 4 cations at 2.22 Å, -1.37 e"]}, "cell_A": [[5.102, 0.36, 0.0], [0.36, 5.102, 0.0], [0.0, 0.0, 23.8]], "fractional_positions": {"O": "0.7386 0.2386 0.7065; 0.2386 0.7386 0.7065; 0.2386 0.2387 0.6277; 0.7386 0.7387 0.6277; 0.2418 0.7419 0.5944; 0.7418 0.2419 0.5944; 0.3061 0.3061 0.5165; 0.8061 0.8061 0.5165; 0.3060 0.8061 0.4835; 0.8060 0.3061 0.4835; 0.2416 0.2416 0.4056; 0.7416 0.7416 0.4056; 0.2383 0.7384 0.3723; 0.7383 0.2384 0.3723; 0.7378 0.7379 0.2935; 0.2378 0.2379 0.2935", "Zr": "0.9886 0.9886 0.6622; 0.4886 0.4886 0.6622; 0.4865 0.9865 0.5585; 0.9865 0.4865 0.5585; 0.9863 0.9863 0.4415; 0.4863 0.4863 0.4415; 0.4882 0.9883 0.3378; 0.9882 0.4883 0.3378"}}, "notes_on_the_results": {"doubts": ["This film narrowly fails our marks, and is counted as having left its phase, though it may only be a distorted form of that. So its energy for each area may not be that phase's surface energy. "]}, "run_times": ["a crystal's r²SCAN+rVV10 relaxation in VASP, with steps from PET-MAD, 10 runs (12 to 24 atoms): 274 to 1,537 s each on 16 vCPUs (AMD EPYC, Intel Xeon).", "a search of the faces with the learned potential PET-MAD, 2 runs (24 atoms): 124 to 249 s each on 16 vCPUs (AMD EPYC, Intel Xeon).", "a film's r²SCAN+rVV10 relaxation in VASP, with steps from PET-MAD, 2 runs (24 atoms): 290 to 1,174 s each on 16 vCPUs (AMD EPYC).", "relaxations with the learned potential PET-MAD (24 atoms): 25 s on 8 vCPUs (AMD EPYC).", "a film's single points in VASP, in r²SCAN+rVV10, r²SCAN, PBEsol and the LDA, with Bader's charges by critic2 (24 atoms): 286 s on 16 vCPUs (Intel Xeon).", "a film's one-shot HSE06 single point in VASP, after one in r²SCAN+rVV10 (24 atoms): 159 s on 16 vCPUs (AMD EPYC).", "a film's HSE06 single point in VASP, after one in r²SCAN+rVV10 (24 atoms): 1,502 s on 16 vCPUs (AMD EPYC).", "a crystal's single points in VASP, in r²SCAN+rVV10, r²SCAN, PBEsol and the LDA, with Bader's charges by critic2 (12 atoms): 151 s on 8 vCPUs (AMD EPYC).", "a crystal's one-shot HSE06 single point in VASP, after one in r²SCAN+rVV10, 3 runs (12 atoms): 97 to 197 s each on 8 vCPUs (AMD EPYC).", "a crystal's HSE06 single point in VASP, after one in r²SCAN+rVV10 (12 atoms): 714 s on 16 vCPUs (AMD EPYC).", "a crystal's single points in VASP, in r²SCAN+rVV10, r²SCAN, PBEsol and the LDA, with Bader's charges by critic2, 2 runs (12 atoms): 155 to 179 s each on 16 vCPUs (AMD EPYC).", "a crystal's HSE06 single point in VASP, after one in r²SCAN+rVV10, 2 runs (12 atoms): 952 to 1,148 s each on 32 vCPUs (AMD EPYC).", "a crystal's r²SCAN+rVV10 relaxation in VASP, with steps from PET-MAD, 2 runs (12 atoms): 330 to 446 s each on 8 vCPUs (Intel Xeon)."]}